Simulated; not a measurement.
{"formula": "K2W2O7", "space_group": "P2_1/c", "property": "large polarons", "method": {"name": "r²SCAN, by Fröhlich's model and Feynman's solution of it, from the band masses, the Born charges and the vibrations at Γ", "program": "dft", "known_error": "In our tests on six simple semiconductors and halides, the electrons' coupling lay within 20% of the value that follows from measurements in five (listed by Devreese, arXiv:cond-mat/0004497) and was half of it in CuCl (whose measured phonon we took from memory), and holes, edges of d or f bands and compounds of Pb, Bi or Po weren't tested."}, "notes": ["Spin–orbit coupling is left out. Where an edge is made of the levels of W, other than s levels, it can change that carrier's mass severalfold, and the other values change with the mass.", "Masses are in electron masses, at the polar phonons' energy from each band edge, and α is the Fröhlich coupling. The model leaves out short-range forces, which can trap a carrier whatever its α.", "Here k is in the reciprocal vectors of the cell that is given.", "The remaining notes are on the crystal's structure and ground state.", "The measured crystal that matches it was made under high pressure, and may be only metastable at normal pressure.", "The gap in r²SCAN is typically 20 to 30% too narrow, by our tests."], "values": {"electron_frohlich_coupling": null, "electron_polaron_binding_meV": null, "electron_polaron_mass_m_e": null, "hole_frohlich_coupling": null, "hole_polaron_binding_meV": null, "hole_polaron_mass_m_e": null, "mean_longitudinal_polar_phonon_meV": 63}, "structure": {"cell": {"a": 3.899, "b": 13.696, "c": 6.003, "beta": 90.39}, "sites": [["K", "4e", 0.4879, 0.1677, 0.1707], ["W", "4e", 0.0492, 0.5667, 0.7834], ["O", "2a", 0, 0, 0], ["O", "4e", -0.0039, 0.0819, 0.4116], ["O", "4e", -0.0048, 0.1879, 0.8116], ["O", "4e", 0.4898, 0.056, 0.7243]], "relaxed_in": "r²SCAN", "starting_structure": "a measured one from the Crystallography Open Database"}, "ground_state": {"method": "r²SCAN", "program": "dft", "energy_above_hull_meV_per_atom": 0, "magnetic_order": "none"}, "notes_on_the_results": {"notes": ["ε∞ is 3.80 and ε₀ is 16.8, and 1/ε∞ − 1/ε₀, as a mean over directions, is 0.201. The longitudinal polar modes that screen most lie between 22 and 114 meV. One mean stands for them only roughly.", "Electrons, at the zone-boundary point k = (0, 0.5, 0.5): their bands are flat in some direction, so they have no mass, and the model doesn't apply.", "Holes, at the zone-boundary point k = (0.5, 0, −0.5): the conductivity mass is 2.8, and α uses ⟨√m⟩² = 7.0, over 2 bands. Summed over the polar modes, α is 8.81, and with a mean phonon of 59 meV the length √(ħ/2mω) is 3.0 Å. The polaron is bound by 654 meV, and its mass is 3800. With the band's anisotropy, the coupling is taken to add to the polaron's mass as α = 17.01 would in a round band. The bands' mixing, which is left out, would make the polaron heavier. By direction and band, the masses run from about 0.91 to 160 or more, so one mass stands for them only roughly. The polaron's binding and mass are unsure, since so strongly coupled a carrier may well trap itself and hop, which a large polaron's model doesn't describe. None of these numbers for the holes counts as a value, since in r²SCAN another valley at the zone-boundary point k = (0.5, 0, 0), or a flat stretch of the band, lies within 0.05 eV of their edge, and the model leaves that out."]}, "run_times": {"this_property": ["r²SCAN DFPT Γ-point phonons, permittivity and Born charges with their ground state (22 atoms, 30 k-points, further k-points of its own for the field's response): 4.7 min on 4 vCPUs (Intel Xeon Platinum 8488C).", "r²SCAN single point with band energies, 2 runs (22 atoms, 30 k-points, bands at 105 k-points): 14 to 16 s each on 16 vCPUs (AMD EPYC).", "r²SCAN single point with band energies, 2 runs (22 atoms, 30 k-points, bands at 5 k-points): 30 to 32 s each on 4 vCPUs (Intel Xeon).", "Together these used 31 vCPU-minutes."]}}